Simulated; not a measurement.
{"formula": "C13H19NO4S", "space_group": "P2_1", "property": "refractive index and optical absorption", "method": {"name": "r²SCAN+rVV10 by independent particles, moved to HSE06's gap, without excitons, local fields, phonons or spin–orbit coupling", "program": "dft", "known_error": "In our tests on three crystals of molecules or rare-gas atoms the refractive index was 6 to 9% too high, partly because their relaxed cells are denser than the measured ones."}, "notes": ["The onsets rest on HSE06's gap, which is too narrow in such crystals, and leave out excitons, which lower a real edge and so take back much of that error, or reverse it. In our two tests, that gap lay 0.3 and 0.4 eV above the measured edge of absorption.", "Coordinates of k are in the reciprocal axes of the conventional cell.", "The remaining notes are on the crystal's structure and ground state.", "In a crystal of molecules, the gap in r²SCAN+rVV10 was typically 35 to 45% narrower than by G₀W₀ in our tests."], "caution": "Some of these results are doubtful; see the notes after them.", "structure": {"cell": {"a": 7.503, "b": 6.859, "c": 12.136, "beta": 97.77}, "sites": [["C", "2a", 0.0277, 0.0103, 0.3266], ["C", "2a", 0.062, 0.8146, 0.1575], ["C", "2a", 0.0888, 0.0135, 0.2126], ["C", "2a", 0.1115, 0.0978, 0.6431], ["C", "2a", 0.1849, 0.2572, 0.7295], ["C", "2a", 0.277, 0, 0.6113], ["C", "2a", 0.3054, 0.8546, 0.8077], ["C", "2a", 0.3793, 0.1587, 0.5521], ["C", "2a", 0.3892, 0.2088, 0.7488], ["C", "2a", 0.392, 0.9833, 0.7272], ["C", "2a", 0.4199, 0.4026, 0.2785], ["C", "2a", 0.4688, 0.2895, 0.6483], ["C", "2a", 0.4653, 0.2844, 0.8628], ["H", "2a", 0.013, 0.1224, 0.16], ["H", "2a", 0.0268, 0.1562, 0.3625], ["H", "2a", 0.0825, 0.8196, 0.0702], ["H", "2a", 0.1144, 0.9167, 0.3842], ["H", "2a", 0.1547, 0.706, 0.1988], ["H", "2a", 0.1672, 0.8947, 0.8159], ["H", "2a", 0.2302, 0.0548, 0.22], ["H", "2a", 0.2487, 0.8648, 0.5648], ["H", "2a", 0.2885, 0.2418, 0.4918], ["H", "2a", 0.305, 0.704, 0.779], ["H", "2a", 0.3451, 0.4772, 0.3368], ["H", "2a", 0.3402, 0.4059, 0.1962], ["H", "2a", 0.3819, 0.8601, 0.8908], ["H", "2a", 0.3852, 0.7745, 0.3399], ["H", "2a", 0.4357, 0.4429, 0.6354], ["H", "2a", 0.4327, 0.2499, 0.3039], ["H", "2a", 0.4325, 0.6908, 0.0916], ["H", "2a", 0.4791, 0.0884, 0.5079], ["H", "2a", 0.4842, 0.9335, 0.1386], ["O", "2a", 0.0451, 0.5666, 0.3909], ["O", "2a", 0.1549, 0.4431, 0.6795], ["O", "2a", 0.2547, 0.4879, 0.9844], ["O", "2a", 0.288, 0.1384, 0.022], ["N", "2a", 0.121, 0.2426, 0.8356], ["S", "2a", 0.2796, 0.2941, 0.9417]], "relaxed_in": "r²SCAN+rVV10", "starting_structure": "a measured one from the Crystallography Open Database"}, "values": {"refractive_index_at_long_wavelengths": 1.64, "electronic_permittivity": 2.68, "refractive_index_at_589_nm": 1.65, "refractive_index_at_589_nm_by_polarisation": {"along b": 1.64, "at 18° from c": 1.64, "at 26° from a": 1.67}, "birefringence_at_long_wavelengths": 0.026, "birefringence_at_589_nm": 0.027, "abbe_number": 65, "onset_of_direct_absorption_at_1_per_μm_eV": 4.98, "onset_above_band_gap_eV": 0.11, "onset_of_direct_absorption_at_10_per_μm_eV": 7.42, "direct_absorption_at_589_nm_per_μm": 0, "efficiency_of_an_ideal_solar_cell_0.5_μm_thick_by_direct_absorption_percent": 0.0}, "ground_state": {"method": "r²SCAN+rVV10", "program": "dft", "energy_above_hull_meV_per_atom": 197, "magnetic_order": "none"}, "notes_on_the_results": {"notes": ["Every transition is moved up by 1.29 eV, which makes the least direct gap 4.88 eV, as in HSE06. That is also its band gap, to within 0.02 eV.", "The transition across r²SCAN+rVV10's least direct gap, at the zone-boundary point k = (0.5, 0, 0), is forbidden or nearly so: its Kane energy 2|p|²/m is under 0.01 eV. No transition at that point up to 3.0 eV higher has a mean Kane energy of 1 eV.", "Some polarisation reaches 1 per μm at 4.96 eV, but from 5.76 to 6.40 eV none does, and only at 6.88 eV do they all. The first polarisation lies at 9° from c and the last at 23° from a, 50° apart. In between, the strongest absorption falls back to 0.00 per μm, at 5.22 eV.", "Up to 12 eV, the mean ε₂, smoothed by 0.1 eV, has peaks of 0.20 at 5.6 eV and 0.94 at 7.6 eV.", "A weaker band lies below the main absorption, and the onset at 1 per μm may be either's.", "The remaining notes are on the crystal's structure and ground state.", "Its volume ends 5% smaller than in the measured structure from which it began. The calculation leaves out thermal and zero-point expansion."]}, "run_times": {"this_property": ["HSE06 single point with band energies (76 atoms, 12 k-points, bands at 6 k-points): 52 s on 16 vCPUs (Intel Xeon).", "r²SCAN+rVV10 single point with independent-particle optics (76 atoms, 36 k-points, 18-point k-mesh for the optics, 270 bands, k·p interpolation between the k-points): 1.9 min on 16 vCPUs (Intel Xeon).", "r²SCAN+rVV10 single point with independent-particle optics (76 atoms, 36 k-points, 1 k-point for the optics, 108 empty bands): 29 s on 16 vCPUs (AMD EPYC).", "Together these used 52 vCPU-minutes."]}}